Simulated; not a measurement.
{"material": "amorphous B₆₃Si₂₀Ba₁₇ oxide", "nominal_atomic_percent": {"B": 25.05, "Ba": 6.76, "O": 60.24, "Si": 7.95}, "how_its_cells_were_made": "The learned potential PET-MAD-S 1.6 cooled 6 melts of about 101 atoms (starting temperature 3000 to 4200 K) at 82 to 120 K/ps, with its pressure corrected to DFT's, to 45% of their starting temperature, and then to 300 K in a few ps. VASP, in r²SCAN+rVV10 without spin, then relaxed each glass's atoms and volume at 0 K. Springs kept the hot anions from pairing. So fast a quench leaves more disorder than a real glass has, and the composition may really crystallise or unmix.", "caution": "Some of these results are doubtful; see the notes after them.", "cell": "Number 4 of 6. One cell's values scatter about the glass's.", "atoms_in_the_cell": {"B": 26, "Ba": 7, "O": 62, "Si": 8}, "structure": {"method": "A learned potential's quench, last relaxed in r²SCAN+rVV10 by our DFT code.", "cubic_cell_side_angstrom": 10.855, "positions_angstrom": {"B": [[8.56, 8.32, 4.92], [2.0, 8.85, 5.78], [4.67, 8.81, 0.58], [5.18, 4.47, 8.38], [6.84, 6.12, 9.22], [1.7, 4.89, 4.65], [4.11, 8.43, 7.06], [2.48, 8.95, 1.45], [0.84, 4.38, 2.45], [3.11, 6.66, 5.68], [7.85, 4.7, 1.99], [1.71, 0.36, 4.91], [8.05, 6.42, 5.3], [3.28, 6.78, 0.87], [3.66, 1.82, 4.96], [9.5, 3.23, 3.01], [6.57, 1.52, 8.55], [5.22, 8.16, 9.27], [4.37, 3.51, 3.25], [8.97, 5.54, 10.73], [10.47, 7.45, 10.78], [7.49, 10.51, 4.33], [3.89, 2.78, 7.26], [2.95, 3.93, 9.19], [10.44, 9.12, 6.53], [5.64, 9.84, 5.57]], "Ba": [[7.71, 8.24, 1.46], [4.9, 0.99, 0.68], [1.61, 9.58, 8.87], [7.66, 9.43, 8.01], [9.56, 2.37, 10.15], [0.44, 7.62, 3.42], [7.32, 3.12, 5.58]], "O": [[3.29, 5.43, 0.88], [4.06, 7.07, 6.57], [7.81, 9.25, 3.98], [7.71, 1.79, 8.08], [5.39, 9.17, 6.69], [4.5, 7.38, 0.71], [1.57, 3.43, 4.79], [9.91, 4.89, 9.83], [10.21, 8.78, 0.11], [9.61, 10.4, 1.97], [0.03, 5.87, 7.64], [0.82, 8.51, 6.6], [7.76, 0.74, 3.54], [6.81, 5.71, 4.9], [0.14, 0.38, 10.58], [10.01, 9.74, 7.64], [8.39, 4.54, 0.74], [9.77, 2.67, 4.34], [8.81, 5.39, 6.04], [9.73, 9.04, 5.33], [5.29, 7.35, 3.48], [9.71, 6.57, 0.66], [6.77, 10.71, 5.53], [4.59, 2.61, 4.27], [1.6, 9.89, 4.83], [6.47, 4.89, 8.72], [0.71, 1.11, 5.53], [9.53, 2.14, 2.03], [7.83, 7.69, 6.02], [6.98, 5.76, 2.22], [2.88, 5.36, 5.35], [10.39, 4.32, 2.75], [1.26, 9.7, 1.62], [1.68, 4.66, 9.37], [3.79, 1.79, 6.32], [10.51, 3.46, 6.61], [5.38, 9.37, 1.82], [2.8, 1.01, 4.32], [3.76, 3.1, 2.1], [3.03, 9.29, 6.67], [6.12, 7.22, 8.82], [0.46, 5.54, 5.13], [4.12, 8.46, 8.57], [1.73, 5.15, 3.17], [7.93, 6.34, 10.0], [8.1, 3.81, 3.0], [4.09, 4.85, 9.05], [1.29, 3.71, 1.33], [3.41, 9.53, 0.45], [2.38, 7.65, 5.05], [8.76, 7.07, 4.15], [5.51, 1.08, 9.04], [2.86, 3.0, 8.09], [7.56, 0.81, 0.85], [4.93, 9.78, 4.41], [0.48, 7.06, 9.81], [3.08, 8.84, 2.77], [5.62, 8.99, 10.33], [5.11, 3.48, 7.39], [3.2, 3.12, 10.45], [4.92, 4.73, 3.35], [2.15, 7.54, 1.05]], "Si": [[5.99, 5.91, 3.54], [0.4, 5.55, 9.16], [10.79, 10.16, 0.85], [0.25, 2.65, 5.29], [10.37, 5.1, 6.34], [8.57, 0.84, 2.08], [4.61, 8.8, 3.18], [2.86, 3.91, 0.95]]}}, "density": {"method": "The volume that VASP's r²SCAN+rVV10 gave after the learned potential's quench.", "known_error": "It was 4% from the measured density (root mean square) in 45 oxide glasses and dense films.", "g_per_cm3": 3.19}, "thermal_conductivity": {"method": "Calculated by the harmonic theory of Allen and Feldman, in r²SCAN+rVV10 without spin, by our plane-wave PAW DFT code. That relaxed the cell's atoms again at its volume, to 0.003 eV/Å, and found its force constants by perturbation theory, at 500 eV and Γ. They were interpolated to 4×4×4 wavevectors, with the long-ranged forces of the Born charges. A mode's diffusivity sums its couplings to the others by the heat flux, and we gave that sum's delta function a Gaussian's standard deviation of 1.7 meV, which is four spacings of the lower half of the modes. The modes have Bose–Einstein statistics, and the structure is frozen at every temperature. Anharmonicity, the long free paths of sound waves, any electrons' heat and a film's interfaces are left out.", "known_error": "It usually reads low, and it failed its check on films. For about 55 bulk oxide glasses at room temperature, it gave a median 0.8 of the measured value, and 0.65 to 1.1 for eight in ten. About a quarter of those were measured as diffusivities, which we multiplied by our own heat capacities. For 19 oxide and nitride films the median was 0.8 too, but that range was 0.5 to 1.6, and it predicted the changes between one laboratory's films no better than assuming none. In–Zn and In–Ga–Zn oxides read 0.45 to 0.75, and no oxide of Hf or Zr could be checked. Other temperatures are nearly unchecked, and the cold values can be much lower still, as Si₃N₄'s was at 100 K.", "at_300_k_w_per_m_k": 0.667, "along_x_y_and_z_at_300_k_w_per_m_k": [0.728, 0.612, 0.662], "by_temperature_w_per_m_k": {"100 K": 0.336, "150 K": 0.451, "200 K": 0.539, "250 K": 0.61, "300 K": 0.667, "400 K": 0.752, "500 K": 0.809, "600 K": 0.848}}, "dielectric_response": {"method": "Perturbation theory in r²SCAN+rVV10 by our DFT code, on a shifted 2×2×2 mesh, with the ions' part from the harmonic modes at Γ. One soft mode can dominate that part in a cell.", "known_error": "These weren't themselves checked against measurements. In 356 oxide cells both constants were a median 2% above those of a method in VASP, whose static constant erred by about 25% against measured oxides. That one was 1.6 to 1.8 times too high for five of nine films with much La or Zr, and only 0.4 to 0.6 of the four highest measured constants, those of Nb₂O₅, SrTa₂O₆, LaLuO₃ and a bismuth borate.", "electronic_dielectric_constant": 2.55, "static_dielectric_constant": 6.51, "mean_born_charges_e": {"B": 2.27, "Ba": 2.66, "O": -1.67, "Si": 3.24}}, "notes_on_the_results": {"caution": ["In this cell, as last relaxed in r²SCAN+rVV10 by our DFT code, boron has only two neighbours within 2 Å at 1 of 26 sites. The learned potential's fast quench often leaves such atoms, which a real glass needn't have. In r²SCAN+rVV10, cells with them typically have a harmonic mode at 1,800 to 2,100 cm⁻¹, which cells without them lack."]}, "run_times": ["r²SCAN+rVV10 relaxation, perturbation theory with a field and Allen–Feldman sums in our DFT code (103 atoms): 416 s on 16 vCPUs (AMD EPYC)."]}